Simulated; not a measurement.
{"formula": "K2Nb3O5Cl7", "space_group": "C2/c", "property": "effective masses", "method": {"name": "r²SCAN without spin–orbit coupling or phonons, as the bare bands' conductivity masses, averaged over each edge's carriers at 300 K", "program": "The DFT code and BoltzTraP2 26.3.1"}, "notes": ["A carrier's mass is the harmonic mean over directions.", "The distance to the next band is the least at one k-point, among the states within 0.1 eV of the edge.", "A density-of-states mass gives the effective density of states at 300 K, and can lie under the conductivity mass where a band isn't parabolic.", "Values are capped at 50 mₑ. A heavier mass is only rough, and the interpolation's noise can make it far too light.", "The remaining notes are on the crystal's structure and ground state.", "The gap in r²SCAN is typically 20 to 30% too narrow, by our tests."], "caution": "Some of these results are doubtful; see the notes after them.", "structure": {"cell": {"a": 16.934, "b": 8.829, "c": 11.14, "beta": 112.94}, "sites": [["K", "8f", 0.2004, 0.0387, 0.3569], ["Nb", "4e", 0, 0.4626, 0.25], ["Nb", "8f", 0.0029, 0.2124, 0.9741], ["O", "4a", 0, 0, 0], ["O", "8f", 0.0026, 0.286, 0.1229], ["O", "8f", 0.0018, 0.3989, 0.875], ["Cl", "4e", 0, 0.9124, 0.25], ["Cl", "8f", 0.1526, 0.2134, 0.6324], ["Cl", "8f", 0.1526, 0.4272, 0.3411], ["Cl", "8f", 0.1573, 0.207, 0.0491]], "relaxed_in": "r²SCAN", "starting_structure": "a calculated one from the Materials Project"}, "values": {"electron_mass_mₑ": 13, "electron_masses_by_direction_mₑ": {"along b": 8.3, "at 5° from [10−1]": 13, "at 21° from the normal to the ab plane": 28}, "electron_density_of_states_mass_mₑ": 6.8, "effective_density_of_conduction_states_at_300_K_per_cm3": 4.5e+20, "conduction_bottom_at": "Γ", "distance_to_the_next_conduction_band_eV": 0.0, "hole_mass_mₑ": 4.5, "hole_masses_by_direction_mₑ": {"along c": 2.7, "along b": 3.5, "normal to the bc plane": "over 50"}, "hole_density_of_states_mass_mₑ": 4.9, "effective_density_of_valence_states_at_300_K_per_cm3": 2.7e+20, "valence_top_at": "Γ", "distance_to_the_next_valence_band_eV": 0.0}, "ground_state": {"method": "r²SCAN", "program": "dft", "energy_above_hull_meV_per_atom": 0, "magnetic_order": "none"}, "notes_on_the_results": {"notes": ["Holes, whose edge lies at Γ: 2.70 mₑ along c, 3.48 along b and over 68 normal to the bc plane, with a harmonic mean of 4.46. Their density-of-states mass, with all bands and valleys, is 4.93 mₑ. At the edge's own wavevector, the next band lies 0.11 eV lower. Among the states within 0.1 eV of the edge, that vertical distance falls to zero."], "on_the_method": {"known_error": "We have no test on bands as narrow as its electrons' and holes', whose masses depend strongly on the functional, and whose real carriers often hop as small polarons."}}, "run_times": {"this_property": ["r²SCAN single point with band energies, 5 runs (34 atoms, 15 k-points): from 12 s (bands at 23 k-points) to 88 s (bands at 320 k-points) on 16 vCPUs (AMD EPYC), summing to 4.8 min.", "BoltzTraP2, band interpolation and Boltzmann transport (34 atoms, 18 bands, 350 irreducible k-points): 5 s on 4 vCPUs (AMD EPYC).", "Together these used 78 vCPU-minutes."]}}